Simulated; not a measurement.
{"series": "TiCl4*, on the clean faces of conductors", "what_changes": "the face", "about": "These values are gathered from the members' own records, and the series may have further members that aren't given here. A pair of members is compared in the methods that have both. The methods disagree on it if two put it in opposite orders, each by more than any stated margin, and it's otherwise too close to tell if one is within that margin. Signs are counted likewise. A percentage is null where the mean size is within the margin. Agreement between methods doesn't show that they're right.", "quantities": [{"quantity": "the energy of TiCl4(g) → TiCl4*, in eV", "methods_and_checks": ["Plane-wave PAW DFT. rev-vdW-DF2 made the structures and vibrations, from starts that learned potentials proposed, and r²SCAN+rVV10, optB88-vdW and RPBE are single points on those structures. optB88-vdW is close kin to rev-vdW-DF2, so their agreement shows little, and RPBE has no dispersion, so it binds large fragments too weakly. A star marks what is adsorbed. Each fragment is alone in its cell on a clean face, where a film that grows is crowded and rough. Energies are electronic, with no zero-point energy unless they say so. Against 9 binding energies of H, O and small molecules on Ru, Rh and Ir, derived from measurements, the mean absolute error was 0.33 eV (29% of the mean size) in rev-vdW-DF2, 0.49 (43%) in r²SCAN+rVV10, 0.33 (29%) in optB88-vdW and 0.29 (25%) in RPBE. In rev-vdW-DF2, all of them were too strong. RPBE's error is mostly that of NH₃ and two alkanes, which it binds too weakly or not at all. In rev-vdW-DF2, 7 differences between them of over 0.2 eV (0.61 on average) were 25% off, and 100% had the right sign. So rev-vdW-DF2 missed our pass mark (0.2 eV and 25%, with differences under 50% off and 85% right in sign). Trends between faces are barely tested. No measured case had a halogen, a precursor or a large ligand, or was on Mo or a compound. In all 26 whole reactions that were checked against tabulated enthalpies (of metal halides, carbonyls and RuO₄), all four methods put the way from the gaseous precursor to the film too far uphill, by a mean 1.6 to 1.9 eV a molecule (47% to 57% of the mean size). Their spread doesn't show this error, and how it's shared among the steps is unknown."], "members": [{"member": "Al₃Ti(110)", "rev-vdW-DF2": -2.34, "r²SCAN+rVV10": -2.47, "optB88-vdW": -2.37, "RPBE": -1.07}, {"member": "C49-TiSi₂(021)", "rev-vdW-DF2": -0.44, "r²SCAN+rVV10": -0.45, "optB88-vdW": -0.56, "RPBE": 0.24}, {"member": "C54-TiSi₂(111)", "rev-vdW-DF2": -0.77, "r²SCAN+rVV10": -0.77, "optB88-vdW": -0.79, "RPBE": 0.67}, {"member": "C54-TiSi₂(131)", "rev-vdW-DF2": -3.29, "r²SCAN+rVV10": -3.49, "optB88-vdW": -3.26, "RPBE": -1.53}, {"member": "TiN(100)", "rev-vdW-DF2": -3.84, "r²SCAN+rVV10": -4.39, "optB88-vdW": -4.0, "RPBE": -2.08}, {"member": "TiSi(210)", "rev-vdW-DF2": -2.41, "r²SCAN+rVV10": -2.46, "optB88-vdW": -2.43, "RPBE": -0.79}, {"member": "Ti₅Si₃(0001)", "note": "It has no spin in r²SCAN+rVV10, which would make the slab a stronger magnet. Its energy includes rev-vdW-DF2's change with spin less the clean slab's, of -0.01 eV. It had the program's warning on its electronic state: unconfirmed state. In DFT 1 of its 5 starts didn't stay whole, and the lowest of those became TiCl3* + Cl*, so this minimum may be a high and short-lived one, whose energy is no guide to how strongly the face binds it.", "rev-vdW-DF2": -2.75, "r²SCAN+rVV10": -2.92, "optB88-vdW": -2.77, "RPBE": -1.37}, {"member": "γ-TiAl(110)", "rev-vdW-DF2": -2.45, "r²SCAN+rVV10": -2.63, "optB88-vdW": -2.5, "RPBE": -1.27}], "agreement": {"margin": 0.05, "all methods but RPBE": {"on_each_member's_sign": {"agree": 8, "disagree": 0}, "on_each_pair's_order": {"agree": 26, "disagree": 0, "too_close_to_tell": 2}}, "all methods": {"on_each_member's_sign": {"agree": 6, "disagree": 2}, "on_each_pair's_order": {"agree": 25, "disagree": 2, "too_close_to_tell": 1}}, "r²SCAN+rVV10 against rev-vdW-DF2": {"on_each_member's_sign": {"agree": 8, "disagree": 0}, "on_each_pair's_order": {"agree": 26, "disagree": 0, "too_close_to_tell": 2}, "mean_difference": -0.161, "mean_absolute_difference_as_percent_of_the_mean_size": 7.1, "mean_absolute_difference_in_changes_between_members_as_percent_of_their_mean_size": 13.9}, "optB88-vdW against rev-vdW-DF2": {"on_each_member's_sign": {"agree": 8, "disagree": 0}, "on_each_pair's_order": {"agree": 27, "disagree": 0, "too_close_to_tell": 1}, "mean_difference": -0.0488, "mean_absolute_difference_as_percent_of_the_mean_size": 2.5, "mean_absolute_difference_in_changes_between_members_as_percent_of_their_mean_size": 5.1}, "RPBE against rev-vdW-DF2": {"on_each_member's_sign": {"agree": 6, "disagree": 2}, "on_each_pair's_order": {"agree": 25, "disagree": 2, "too_close_to_tell": 1}, "mean_difference": 1.39, "mean_absolute_difference_as_percent_of_the_mean_size": 60.6, "mean_absolute_difference_in_changes_between_members_as_percent_of_their_mean_size": 30.7}}}]}